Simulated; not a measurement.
{"formula": "La6P2NSe3", "space_group": "C2/m", "property": "Bader charges", "method": {"name": "r²SCAN+rVV10, with Bader's analysis of the density", "program": "our DFT code", "known_error": "In our tests on over 100 crystals, our DFT code's and VASP's mean charges of an element differed by 0.01 e in the median, and by about 0.3 e at most, in perchlorates, where our DFT code's match a calculation with all the electrons."}, "notes": ["A Bader charge is not an oxidation state: in a salt it's usually smaller, and in an alloy it also counts how the atoms share the space.", "Our own script averages the atoms' charges, and gives any maximum of the density on a bond between two like atoms of a non-metal or metalloid to those atoms.", "Electrons between the atoms, as in an electride, count as an atom's unless the density has a maximum there."], "values": {"mean_charges_e": {"La": 1.63, "P": -1.85, "N": -1.88, "Se": -1.4}, "mean_basin_volumes_Å3": {"La": 22.5, "P": 30.7, "N": 19.6, "Se": 32.7}}, "structure": {"cell": {"a": 7.209, "b": 12.465, "c": 7.397, "beta": 108.99}, "sites": [["La", "4i", 0.2381, 0, 0.7756], ["La", "8j", 0.2299, 0.1563, 0.2214], ["P", "4g", 0, 0.334, 0], ["N", "2a", 0, 0, 0], ["Se", "2d", 0, 0.5, 0.5], ["Se", "4h", 0, 0.1731, 0.5]], "relaxed_in": "r²SCAN+rVV10", "starting_structure": "a calculated one from the Alexandria database"}, "ground_state": {"method": "r²SCAN+rVV10", "program": "our DFT code", "energy_above_hull_meV_per_atom": 46, "magnetic_order": "none"}, "run_times": {"this_property": ["Our DFT code, r²SCAN+rVV10 single point with Bader charges (12 atoms, 288 k-points): 24 s on 16 vCPUs (AMD EPYC)."]}}